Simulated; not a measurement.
{"series": "Wurtzites with 4 Zn on cation sites and 4 Ti on cation sites, in a cell of 48 formula units, stress-free", "what_changes": "the host", "about": "These values are gathered from the members' own records, and the series may have further members that aren't given here. A pair of members is compared in the methods that have both. The methods disagree on it if two put it in opposite orders, each by more than any stated margin, and it's otherwise too close to tell if one is within that margin. Signs are counted likewise. A percentage is null where the mean size is within the margin. Agreement between methods doesn't show that they're right.", "quantities": [{"quantity": "the rock salt phase's energy over the wurtzite phase's, in meV per formula unit", "methods_and_checks": ["DFT, from structures that the learned potential PET-MAD proposed. Each semilocal functional has its own relaxations, and any other method is a single point on those of r²SCAN+rVV10. Rock salt's cations are always quasi-random. The nearest checks against measurements follow, for r²SCAN+rVV10. The dopant's share past which rock salt is lower than wurtzite, against where it first appears in films: 33% off on 4 values (mark 25%). This missed our marks. It's 49% against 35 to 40% in AlScN, 37% against 58% in ZnMgO, and 19% against 30% in AlCrN."], "members": [{"member": "AlN", "r²SCAN+rVV10": 268.6, "r²SCAN": 312.5, "PBEsol": 186.5, "LDA": 171.0, "HSE06": 268.0}, {"member": "GaN", "r²SCAN+rVV10": 715.4, "r²SCAN": 771.1, "PBEsol": 689.1, "LDA": 700.7, "HSE06": 779.4}, {"member": "Al0.75Sc0.25N", "r²SCAN+rVV10": 107.0, "r²SCAN": 154.3, "PBEsol": 37.9, "LDA": 13.5, "HSE06": 122.8}, {"member": "Al0.67Sc0.33N", "r²SCAN+rVV10": 51.4, "r²SCAN": 98.8, "PBEsol": -8.0, "LDA": -33.4, "HSE06": 71.0}], "agreement": {"margin": 2.0, "all methods": {"on_each_member's_sign": {"agree": 3, "disagree": 1}, "on_each_pair's_order": {"agree": 6, "disagree": 0}}, "r²SCAN against r²SCAN+rVV10": {"on_each_member's_sign": {"agree": 4, "disagree": 0}, "on_each_pair's_order": {"agree": 6, "disagree": 0}, "mean_difference": 48.6, "mean_absolute_difference_as_percent_of_the_mean_size": 17.0, "mean_absolute_difference_in_changes_between_members_as_percent_of_their_mean_size": 1.6}, "PBEsol against r²SCAN+rVV10": {"on_each_member's_sign": {"agree": 3, "disagree": 1}, "on_each_pair's_order": {"agree": 6, "disagree": 0}, "mean_difference": -59.2, "mean_absolute_difference_as_percent_of_the_mean_size": 20.7, "mean_absolute_difference_in_changes_between_members_as_percent_of_their_mean_size": 8.2}, "LDA against r²SCAN+rVV10": {"on_each_member's_sign": {"agree": 3, "disagree": 1}, "on_each_pair's_order": {"agree": 6, "disagree": 0}, "mean_difference": -72.6, "mean_absolute_difference_as_percent_of_the_mean_size": 25.4, "mean_absolute_difference_in_changes_between_members_as_percent_of_their_mean_size": 12.0}, "HSE06 against r²SCAN+rVV10": {"on_each_member's_sign": {"agree": 4, "disagree": 0}, "on_each_pair's_order": {"agree": 6, "disagree": 0}, "mean_difference": 24.7, "mean_absolute_difference_as_percent_of_the_mean_size": 8.8, "mean_absolute_difference_in_changes_between_members_as_percent_of_their_mean_size": 9.2}}}, {"quantity": "the wurtzite phase's gap, in eV", "methods_and_checks": ["DFT, from structures that the learned potential PET-MAD proposed. Each semilocal functional has its own relaxations, and any other method is a single point on those of r²SCAN+rVV10. The gap counts a defect's level. The nearest checks against measurements follow. The HSE06 gap, against AlScN, AlBN, AlYN and ZnMgO films: 12% off on 13 values (mark 10%); the changes are 39% off; 7 of 8 go the right way. This missed our marks."], "members": [{"member": "AlN", "r²SCAN+rVV10": 2.02, "r²SCAN": 2.02, "PBEsol": 1.76, "LDA": 1.74, "HSE06": 2.98}, {"member": "GaN", "r²SCAN+rVV10": 1.88, "r²SCAN": 1.9, "PBEsol": 1.61, "LDA": 1.56, "HSE06": 2.79}, {"member": "Al0.75Sc0.25N", "r²SCAN+rVV10": 1.96, "r²SCAN": 1.97, "PBEsol": 1.72, "LDA": 1.69, "HSE06": 2.85}, {"member": "Al0.67Sc0.33N", "r²SCAN+rVV10": 2.0, "r²SCAN": 2.01, "PBEsol": 1.75, "LDA": 1.71, "HSE06": 2.89}], "agreement": {"margin": 0.03, "all methods": {"on_each_member's_sign": {"agree": 4, "disagree": 0}, "on_each_pair's_order": {"agree": 4, "disagree": 0, "too_close_to_tell": 2}}, "r²SCAN against r²SCAN+rVV10": {"on_each_member's_sign": {"agree": 4, "disagree": 0}, "on_each_pair's_order": {"agree": 5, "disagree": 0, "too_close_to_tell": 1}, "mean_difference": 0.01, "mean_absolute_difference_as_percent_of_the_mean_size": 0.5, "mean_absolute_difference_in_changes_between_members_as_percent_of_their_mean_size": 13.0}, "PBEsol against r²SCAN+rVV10": {"on_each_member's_sign": {"agree": 4, "disagree": 0}, "on_each_pair's_order": {"agree": 4, "disagree": 0, "too_close_to_tell": 2}, "mean_difference": -0.255, "mean_absolute_difference_as_percent_of_the_mean_size": 13.0, "mean_absolute_difference_in_changes_between_members_as_percent_of_their_mean_size": 21.7}, "LDA against r²SCAN+rVV10": {"on_each_member's_sign": {"agree": 4, "disagree": 0}, "on_each_pair's_order": {"agree": 4, "disagree": 0, "too_close_to_tell": 2}, "mean_difference": -0.29, "mean_absolute_difference_as_percent_of_the_mean_size": 14.8, "mean_absolute_difference_in_changes_between_members_as_percent_of_their_mean_size": 34.8}, "HSE06 against r²SCAN+rVV10": {"on_each_member's_sign": {"agree": 4, "disagree": 0}, "on_each_pair's_order": {"agree": 5, "disagree": 0, "too_close_to_tell": 1}, "mean_difference": 0.913, "mean_absolute_difference_as_percent_of_the_mean_size": 46.4, "mean_absolute_difference_in_changes_between_members_as_percent_of_their_mean_size": 50.0}}}, {"quantity": "the barrier to uniform reversal by the layered hexagonal structure, in meV per formula unit", "methods_and_checks": ["DFT, from structures that the learned potential PET-MAD proposed. Each semilocal functional has its own relaxations, and any other method is a single point on those of r²SCAN+rVV10. A barrier is its top over the starting state, so it leaves out the larger climb from any lower structure on the way. Barriers have no measured values. The nearest checks against measurements follow, for r²SCAN+rVV10. The steepest slope of a uniform reversal's energy against its polarisation, in stress-free cells, against alloy films' coercive fields: 4.0 times as large on 9 values (mark 50%). This missed our marks. In clamped AlScN it's 6 times. Films switch by nuclei and moving walls. That slope's relative changes, against those of coercive fields: the changes are 39% off; 12 of 14 go the right way. This met our marks."], "members": [{"member": "AlN", "r²SCAN+rVV10": 177.9, "r²SCAN": 187.5, "PBEsol": 147.1, "LDA": 144.3, "HSE06": 176.7}, {"member": "GaN", "r²SCAN+rVV10": 373.6, "r²SCAN": 380.9, "PBEsol": 353.1, "LDA": 365.6, "HSE06": 377.2}, {"member": "Al0.75Sc0.25N", "r²SCAN+rVV10": 77.9, "r²SCAN": 87.8, "PBEsol": 49.9, "LDA": 42.6, "HSE06": 78.0}, {"member": "Al0.67Sc0.33N", "r²SCAN+rVV10": 46.7, "r²SCAN": 56.4, "PBEsol": 23.1, "LDA": 13.5, "HSE06": 47.5}], "agreement": {"margin": 2.0, "all methods": {"on_each_member's_sign": {"agree": 4, "disagree": 0}, "on_each_pair's_order": {"agree": 6, "disagree": 0}}, "r²SCAN against r²SCAN+rVV10": {"on_each_member's_sign": {"agree": 4, "disagree": 0}, "on_each_pair's_order": {"agree": 6, "disagree": 0}, "mean_difference": 9.12, "mean_absolute_difference_as_percent_of_the_mean_size": 5.4, "mean_absolute_difference_in_changes_between_members_as_percent_of_their_mean_size": 0.7}, "PBEsol against r²SCAN+rVV10": {"on_each_member's_sign": {"agree": 4, "disagree": 0}, "on_each_pair's_order": {"agree": 6, "disagree": 0}, "mean_difference": -25.7, "mean_absolute_difference_as_percent_of_the_mean_size": 15.2, "mean_absolute_difference_in_changes_between_members_as_percent_of_their_mean_size": 3.3}, "LDA against r²SCAN+rVV10": {"on_each_member's_sign": {"agree": 4, "disagree": 0}, "on_each_pair's_order": {"agree": 6, "disagree": 0}, "mean_difference": -27.5, "mean_absolute_difference_as_percent_of_the_mean_size": 16.3, "mean_absolute_difference_in_changes_between_members_as_percent_of_their_mean_size": 7.6}, "HSE06 against r²SCAN+rVV10": {"on_each_member's_sign": {"agree": 4, "disagree": 0}, "on_each_pair's_order": {"agree": 6, "disagree": 0}, "mean_difference": 0.825, "mean_absolute_difference_as_percent_of_the_mean_size": 0.8, "mean_absolute_difference_in_changes_between_members_as_percent_of_their_mean_size": 1.4}}}, {"quantity": "the barrier on the lowest free path found, in meV per formula unit", "methods_and_checks": ["DFT, from structures that the learned potential PET-MAD proposed. Each semilocal functional has its own relaxations, and any other method is a single point on those of r²SCAN+rVV10. A barrier is its top over the starting state, so it leaves out the larger climb from any lower structure on the way. On a free path the rows of atoms needn't reverse in step, so its barrier depends on the cell's size. The main method is r²SCAN+rVV10. The other methods have only the saddle that is highest in the main one. Barriers have no measured values. The nearest checks against measurements follow, for r²SCAN+rVV10. The steepest slope of a uniform reversal's energy against its polarisation, in stress-free cells, against alloy films' coercive fields: 4.0 times as large on 9 values (mark 50%). This missed our marks. In clamped AlScN it's 6 times. Films switch by nuclei and moving walls. That slope's relative changes, against those of coercive fields: the changes are 39% off; 12 of 14 go the right way. This met our marks."], "members": [{"member": "AlN", "r²SCAN+rVV10": 81.0, "r²SCAN": 77.5, "PBEsol": 78.3, "LDA": 81.6, "HSE06": 77.1}, {"member": "GaN", "r²SCAN+rVV10": 104.5, "r²SCAN": 98.9, "PBEsol": 97.5, "LDA": 104.2, "HSE06": 95.1}, {"member": "Al0.75Sc0.25N", "note": "Its own record lists a doubt. In LDA no saddle was found near the free path's top, so it has no value there.", "r²SCAN+rVV10": 66.0, "r²SCAN": 64.2, "HSE06": 63.0}, {"member": "Al0.67Sc0.33N", "note": "Its own record lists a doubt. In PBEsol and LDA no saddle was found near the free path's top, so it has no value there.", "r²SCAN+rVV10": 39.1, "r²SCAN": 48.5, "HSE06": 39.6}]}, {"quantity": "the polarisation that reverses by the layered hexagonal structure, in μC/cm²", "methods_and_checks": ["DFT, from structures that the learned potential PET-MAD proposed. Each semilocal functional has its own relaxations, and any other method is a single point on those of r²SCAN+rVV10. The nearest checks against measurements follow, for r²SCAN+rVV10. The polarisation, against the remanent one of AlScN, AlBN, AlYN, AlGdN, GaScN and ZnMgO films: 7% off on 15 values (mark 10%); the changes are 37% off; 6 of 6 go the right way. This met our marks."], "members": [{"member": "AlN", "r²SCAN+rVV10": 130.5, "r²SCAN": 130.4, "PBEsol": 129.5, "LDA": 131.4}, {"member": "GaN", "r²SCAN+rVV10": 131.8, "r²SCAN": 131.2, "PBEsol": 131.6, "LDA": 134.2}, {"member": "Al0.75Sc0.25N", "r²SCAN+rVV10": 111.9, "r²SCAN": 112.6, "PBEsol": 110.0, "LDA": 110.2}, {"member": "Al0.67Sc0.33N", "r²SCAN+rVV10": 102.2, "r²SCAN": 104.2, "PBEsol": 96.6, "LDA": 88.3}], "agreement": {"margin": 0.3, "all methods": {"on_each_member's_sign": {"agree": 4, "disagree": 0}, "on_each_pair's_order": {"agree": 6, "disagree": 0}}, "r²SCAN against r²SCAN+rVV10": {"on_each_member's_sign": {"agree": 4, "disagree": 0}, "on_each_pair's_order": {"agree": 6, "disagree": 0}, "mean_difference": 0.5, "mean_absolute_difference_as_percent_of_the_mean_size": 0.7, "mean_absolute_difference_in_changes_between_members_as_percent_of_their_mean_size": 8.0}, "PBEsol against r²SCAN+rVV10": {"on_each_member's_sign": {"agree": 4, "disagree": 0}, "on_each_pair's_order": {"agree": 6, "disagree": 0}, "mean_difference": -2.18, "mean_absolute_difference_as_percent_of_the_mean_size": 1.8, "mean_absolute_difference_in_changes_between_members_as_percent_of_their_mean_size": 15.9}, "LDA against r²SCAN+rVV10": {"on_each_member's_sign": {"agree": 4, "disagree": 0}, "on_each_pair's_order": {"agree": 6, "disagree": 0}, "mean_difference": -3.08, "mean_absolute_difference_as_percent_of_the_mean_size": 4.0, "mean_absolute_difference_in_changes_between_members_as_percent_of_their_mean_size": 48.0}}}]}